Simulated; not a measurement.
{"formula": "MgZn7Se8", "space_group": "F-43m", "property": "a dopant's or impurity's charge states, levels and formation energy", "of": {"defect": "Sn on Zn's site", "site": ["Zn", "4b", 0.5, 0.5, 0.5]}, "series": ["Guests on Zn's site in MgZn7Se8 (F-43m)", "Sn on Zn's site in different crystals"], "results": {"r²SCAN": {"method": {"name": "r²SCAN supercell at one k-point, searched from several starting structures in PBEsol, corrected for its size, and set against HSE06's band edges, with the energies of the states that are stable or nearly so from a larger supercell of 128 atoms", "program": "VASP 6.6.1 for the supercells and the alignment of the band edges, and our DFT code for the host's permittivities, gap in HSE06 and competing phases, with our own scripts for the search, the relaxations and the size correction", "known_error": "As it's run here, against 16 measured levels of s and p elements on a site (12 in Si or Ge), this method was 0.09 eV off on average, or 7% of the gap (34% at worst), where guessing mid-gap is 31% off. That passed our mark. It gave no value for 2 more. The tests of the method as it's run here weren't blind: the calculation, and our rules for which values count, were refined after results on those cases had been seen, though nothing was fitted to them. Formation energies were checked only for 8 interstitial 3d metals in Si, and were 0.43 eV (16%) from measured ones on average, and mostly too low.", "formation_energies": "They are VASP's, all raised by 0.03 eV, which is our DFT code's difference from it on single points at a charge of +1, each with its own elements. That is because VASP's PAW files here are lighter."}, "values": {"host_band_gap_in_HSE06_eV": 2.5, "stable_charges": [2, 1, 0], "further_charges_may_be_stable": true, "transition_levels": [{"charges": "+2/+1", "above_valence_band_eV": 1.09, "below_conduction_band_eV": 1.4}, {"charges": "+1/0", "above_valence_band_eV": 1.52, "below_conduction_band_eV": 0.98}], "formation_energy_with_fermi_level_at_valence_band_top_eV": {"+2": -1.18, "+1": -0.09, "0": 1.43}, "formation_energy_with_fermi_level_in_mid_gap_eV": 1.16, "growth_for_these_energies": {"favours_the_defect": "most", "chemical_potentials_from_elements_at_0_K_eV": {"Sn": 0.0, "Zn": -0.79}, "in_equilibrium_with": ["the phases into which the crystal would decompose, in its place", "solid SnSe from the Materials Project", "solid ZnSe from the Materials Project"]}, "unpaired_electrons": {"+2": 0, "+1": 1, "0": 0}}, "bader_charges": {"method": "Bader's partition of r²SCAN's density in our DFT code, on VASP's structures and spins, in units of e. They are usually much smaller than formal charges.", "by_the_cell's_charge": {"+2": {"guest": 1.33, "atom_that_it_replaces": 0.84, "nearest_neighbours": [{"element": "Se", "count": 4, "mean_charge": -0.75, "in_the_perfect_crystal": -0.84}]}, "+1": {"guest": 1.07, "atom_that_it_replaces": 0.84, "nearest_neighbours": [{"element": "Se", "count": 4, "mean_charge": -0.79, "in_the_perfect_crystal": -0.84}]}, "0": {"guest": 0.92, "atom_that_it_replaces": 0.84, "nearest_neighbours": [{"element": "Se", "count": 4, "mean_charge": -0.86, "in_the_perfect_crystal": -0.84}]}}}, "second_code": {"method": "Our DFT code repeated the stable states in r²SCAN as single points on VASP's structures and spins, with its own PAW files and its own energies of the elements. It then searched each for a lower electronic state, with the spin free and the atoms held. The structures, the band edges, any change in a larger supercell and any hydrogen-like estimate are taken from the first calculation, so those aren't checked.", "levels_above_valence_band": {"(+2/+1)": {"VASP_eV": 1.09, "dft_eV": 1.12, "difference_as_percent_of_the_gap": 0.9}, "(+1/0)": {"VASP_eV": 1.52, "dft_eV": 1.54, "difference_as_percent_of_the_gap": 0.8}}, "formation_energy_from_the_elements_in_mid_gap": {"VASP_eV": 1.93, "dft_eV": 1.95, "difference_as_percent": 1.5}, "search_by_charge": {"+2": "It found no state more than 0.05 eV lower.", "+1": "It found no state more than 0.05 eV lower.", "0": "It found no state more than 0.05 eV lower."}}, "g0w0": {"method": "Our DFT code ran G₀W₀ from r²SCAN, without spin–orbit coupling, on the host's own cell, with a k-mesh of 2×2×2, and on the defect's closed shells, with the supercell's 64 sites and one k-point. A closed shell's quasiparticle gives the level with the atoms held, and our own code corrects that for the cell's size, taking its charge as a point. VASP's energy of the relaxation that follows is added where an electron leaves, and subtracted where one arrives. A level that takes several electrons at once is the mean of its steps. These levels weren't converged in the cell's size or checked against measurements, and a d or f level can depend strongly on the functional from which G₀W₀ starts.", "host's_gap_eV": 2.88, "levels": {"(+2/+1)": {"r²SCAN's_level_as_percent_of_HSE06's_gap": 44, "G₀W₀'s_level_above_its_valence_band_eV": 1.34, "as_percent_of_its_gap": 47, "steps": [{"from_charge": 2, "to_charge": 1, "change_in_a_larger_supercell_eV": -0.05}]}, "(+1/0)": {"r²SCAN's_level_as_percent_of_HSE06's_gap": 61, "G₀W₀'s_level_above_its_valence_band_eV": 1.69, "as_percent_of_its_gap": 59, "steps": [{"from_charge": 0, "to_charge": 1, "change_in_a_larger_supercell_eV": 0.05}]}}}}, "HSE06": {"method": {"name": "HSE06 supercell at one k-point, with the atoms relaxed from where r²SCAN left them after a search in PBEsol, and corrected for its size, with r²SCAN's changes of energy in a larger supercell of 128 atoms", "program": "Our DFT code, after the semilocal runs in VASP 6.6.1, with our own scripts for the search, the relaxations and the size correction", "known_error": "As it's run here, against 18 measured levels of s and p elements on a site (13 in Si or Ge), this method was 0.08 eV off on average, or 9% of the gap (36% at worst), and mostly too high, where guessing mid-gap is 32% off. That passed our mark. The tests of the method as it's run here weren't blind: the calculation, and our rules for which values count, were refined after results on those cases had been seen, though nothing was fitted to them."}, "values": {"host_band_gap_eV": 2.5, "stable_charges": [2, 1, 0], "further_charges_may_be_stable": true, "transition_levels": [{"charges": "+2/+1", "above_valence_band_eV": 1.21, "below_conduction_band_eV": 1.29}, {"charges": "+1/0", "above_valence_band_eV": 1.56, "below_conduction_band_eV": 0.94}], "capture_of_a_carrier": {"charge_before": 2, "captures": "electron", "zero_phonon_line_eV": 1.29, "mean_phonon_energy_meV": 23, "huang_rhys_factor": 21.1, "classical_barrier_to_nonradiative_capture_eV": 0.32, "emission_peak_if_radiative_eV": 0.8, "emission_width_at_300_K_eV": 0.39}}}, "DD-RSH-CAM": {"method": {"name": "DD-RSH-CAM supercell at one k-point, with the atoms relaxed from where r²SCAN left them after a search in PBEsol, and corrected for its size, with r²SCAN's changes of energy in a larger supercell of 128 atoms", "program": "Our DFT code, after the semilocal runs in VASP 6.6.1, with our own scripts for the search, the relaxations and the size correction", "known_error": "As it's run here, against 16 measured levels of s and p elements on a site (13 in Si or Ge), this method was 0.10 eV off on average, or 10% of the gap (42% at worst), and mostly too high, where guessing mid-gap is 31% off. That passed our mark. It gave no value for 2 more. The tests of the method as it's run here weren't blind: the calculation, and our rules for which values count, were refined after results on those cases had been seen, though nothing was fitted to them."}, "values": {"host_band_gap_eV": 3.2, "stable_charges": [2, 1, 0], "further_charges_may_be_stable": true, "transition_levels": [{"charges": "+2/+1", "above_valence_band_eV": 1.64, "below_conduction_band_eV": 1.56}, {"charges": "+1/0", "above_valence_band_eV": 1.95, "below_conduction_band_eV": 1.25}], "capture_of_a_carrier": {"charge_before": 1, "captures": "hole", "zero_phonon_line_eV": 1.64, "mean_phonon_energy_meV": 22, "huang_rhys_factor": 23.7, "classical_barrier_to_nonradiative_capture_eV": 0.59, "emission_peak_if_radiative_eV": 1.11, "emission_width_at_300_K_eV": 0.4}}}}, "formation_energy_from_the_elements_in_mid_gap": {"about": "The guest comes from its element at 0 K, and any atom that it replaces returns to its own, so no compound limits their chemical potentials. The Fermi level is in the middle of HSE06's gap, and each method has its own lowest charge there. The elements have r²SCAN's structures and magnetic orders in each method, but for weak moments and moves worth under 0.05 eV, and any change that r²SCAN found in a larger supercell is added in each. Unless it's noted otherwise, the r²SCAN and rev-vdW-DF2 values are VASP's, shifted by our DFT code's difference from it on single points in r²SCAN. The HSE06 value comes from the same code and supercells as its levels, with no dispersion forces. The rev-vdW-DF2 value comes from single points in VASP on r²SCAN's structures and spins, at each charge within 0.5 eV of the lowest in r²SCAN. HSE06's and rev-vdW-DF2's formation energies haven't been checked against measurements.", "r²SCAN": {"program": "VASP, shifted towards our DFT code", "charge": 1, "energy_eV": 1.95}, "HSE06": {"program": "our DFT code", "charge": 1, "energy_eV": 2.13, "by_charge_with_fermi_level_at_valence_band_top_eV": {"+2": -0.32, "+1": 0.88, "0": 2.44}}, "rev-vdW-DF2": {"program": "VASP, shifted towards our DFT code", "charge": 1, "energy_eV": 1.72}, "agreement": {"on_the_sign": "they agree", "spread_eV": 0.41, "spread_as_percent_of_the_mean_size": 21}}, "explaining_quantities": {"about": "These are for the first supercell, and the charges that came out stable, except those whose energy is only an estimate. Each functional relaxes from the last one's structure, and stops once it's predicted to gain under 8 meV more (16 in r²SCAN, after its first step), so distances may be a few hundredths of an Å off its own minimum, or still the last one's. One k-point can split bonds that should be equal, by as much as 6% for a soft centre in a narrow gap, and so a splitting of that size doesn't show a real distortion. A guest's move off its site may be false too. Orbitals are Kohn–Sham ones at the supercell's one k-point, which misses the band edges, and count from that functional's own valence-band top with no correction for the cell's charge, so they aren't transition levels. The nearest atoms needn't all be bonded.", "host_band_edges_on_r²SCAN's_structure_with_the_mean_potentials_aligned": {"r²SCAN": {"valence_band_top_eV": 0.0, "conduction_band_bottom_eV": 1.95}, "HSE06": {"valence_band_top_eV": -0.34, "conduction_band_bottom_eV": 2.16}}, "host_static_permittivity_in_r²SCAN_principal_values": [9.2, 9.2, 9.2], "r²SCAN": {"moments_and_shares": "within VASP's atomic spheres", "nearest_atoms_of_the_replaced_atom_Å": {"Se": [2.47, 2.47, 2.47, 2.47]}, "by_charge": {"+2": {"nearest_atoms_Å": {"Se": [2.55, 2.55, 2.55, 2.56]}, "guest_off_its_site_Å": 0.02, "largest_move_of_a_host_atom_Å": 0.13, "the_cell's_moment_μB": 0, "highest_filled_orbital": {"eV": -0.23, "percent_on_the_guest": 0}, "lowest_empty_orbital": {"eV": 1.58, "percent_on_the_guest": 29}}, "+1": {"no_atom_moved_in_this_functional": true, "nearest_atoms_Å": {"Se": [2.7, 2.71, 2.71, 2.71]}, "guest_off_its_site_Å": 0.03, "largest_move_of_a_host_atom_Å": 0.25, "the_cell's_moment_μB": 1, "moment_on_the_guest_μB": 0.17, "highest_filled_orbital": {"eV": 0.99, "percent_on_the_guest": 27}, "lowest_empty_orbital": {"eV": 1.46, "percent_on_the_guest": 28}}, "0": {"no_atom_moved_in_this_functional": true, "nearest_atoms_Å": {"Se": [2.8, 2.8, 2.8, 2.83]}, "guest_off_its_site_Å": 0.39, "largest_move_of_a_host_atom_Å": 0.44, "the_cell's_moment_μB": 0, "highest_filled_orbital": {"eV": 1.07, "percent_on_the_guest": 26}, "lowest_empty_orbital": {"eV": 2.82, "percent_on_the_guest": 6}}}}, "HSE06": {"moments_and_shares": "Hirshfeld's and Voronoi's, in our DFT code", "nearest_atoms_of_the_replaced_atom_Å": {"Se": [2.47, 2.47, 2.47, 2.47]}, "by_charge": {"+2": {"nearest_atoms_Å": {"Se": [2.56, 2.57, 2.57, 2.57]}, "guest_off_its_site_Å": 0.02, "largest_move_of_a_host_atom_Å": 0.13, "the_cell's_moment_μB": 0, "highest_filled_orbital": {"eV": -0.26, "percent_on_the_guest": 0}, "lowest_empty_orbital": {"eV": 2.14, "percent_on_the_guest": 22}}, "+1": {"nearest_atoms_Å": {"Se": [2.68, 2.69, 2.69, 2.69]}, "guest_off_its_site_Å": 0.03, "largest_move_of_a_host_atom_Å": 0.23, "the_cell's_moment_μB": 1, "moment_on_the_guest_μB": 0.19, "highest_filled_orbital": {"eV": 1.24, "percent_on_the_guest": 22}, "lowest_empty_orbital": {"eV": 2.07, "percent_on_the_guest": 22}}, "0": {"nearest_atoms_Å": {"Se": [2.79, 2.8, 2.8, 2.8]}, "guest_off_its_site_Å": 0.38, "largest_move_of_a_host_atom_Å": 0.43, "the_cell's_moment_μB": 0, "highest_filled_orbital": {"eV": 1.22, "percent_on_the_guest": 21}, "lowest_empty_orbital": {"eV": 3.39, "percent_on_the_guest": 6}}}}, "DD-RSH-CAM": {"moments_and_shares": "Hirshfeld's and Voronoi's, in our DFT code", "nearest_atoms_of_the_replaced_atom_Å": {"Se": [2.47, 2.47, 2.47, 2.47]}, "by_charge": {"+2": {"nearest_atoms_Å": {"Se": [2.55, 2.55, 2.55, 2.55]}, "guest_off_its_site_Å": 0.01, "largest_move_of_a_host_atom_Å": 0.13, "the_cell's_moment_μB": 0, "highest_filled_orbital": {"eV": -0.27, "percent_on_the_guest": 0}, "lowest_empty_orbital": {"eV": 2.79, "percent_on_the_guest": 23}}, "+1": {"nearest_atoms_Å": {"Se": [2.67, 2.68, 2.68, 2.68]}, "guest_off_its_site_Å": 0.03, "largest_move_of_a_host_atom_Å": 0.22, "the_cell's_moment_μB": 1, "moment_on_the_guest_μB": 0.2, "highest_filled_orbital": {"eV": 1.46, "percent_on_the_guest": 23}, "lowest_empty_orbital": {"eV": 2.7, "percent_on_the_guest": 23}}, "0": {"nearest_atoms_Å": {"Se": [2.76, 2.78, 2.78, 2.78]}, "guest_off_its_site_Å": 0.4, "largest_move_of_a_host_atom_Å": 0.42, "the_cell's_moment_μB": 0, "highest_filled_orbital": {"eV": 1.45, "percent_on_the_guest": 23}, "lowest_empty_orbital": {"eV": 4.04, "percent_on_the_guest": 9}}}}}, "structure": {"host": {"relaxed_in": "r²SCAN", "relaxed_by": "our DFT code", "cell": {"a": 11.404}, "sites": [["Mg", "4a", 0, 0, 0], ["Zn", "4b", 0.5, 0.5, 0.5], ["Zn", "24g", 0.0001, 0.25, 0.25], ["Se", "16e", 0.128, 0.128, 0.128], ["Se", "16e", 0.6251, 0.6251, 0.6251]], "starting_structure": "an ordered model of a disordered alloy, made by putting other elements into a structure from the Materials Project or the Crystallography Open Database and relaxing it with the learned potential PET-OMat"}, "defect_in_r²SCAN": {"supercell_vectors_Å": [[0.0, 11.404, 0.0], [-11.404, 0.0, 0.0], [0.0, 0.0, 11.404]], "the_16_nearest_atoms_from_the_guest_by_charge_Å": {"+2": [["Se", 1.49, 1.49, 1.45], ["Se", 1.49, -1.44, -1.49], ["Se", -1.45, 1.48, -1.49], ["Se", -1.48, -1.48, 1.47], ["Zn", -0.06, 2.92, 2.9], ["Zn", -0.05, -2.9, -2.93], ["Zn", 2.93, -0.06, 2.9], ["Zn", -2.9, 2.93, 0.04], ["Zn", 2.93, -2.9, 0.05], ["Zn", -2.91, -0.06, -2.93], ["Zn", -2.93, 0.06, 2.91], ["Zn", 2.92, 2.92, -0.09], ["Zn", 0.07, -2.93, 2.92], ["Zn", 0.09, 2.92, -2.93], ["Zn", -2.93, -2.93, -0.07], ["Zn", 2.93, 0.09, -2.94]], "+1": [["Se", -1.56, -1.56, 1.56], ["Se", 1.55, -1.59, -1.55], ["Se", -1.59, 1.55, -1.55], ["Se", 1.55, 1.55, 1.59], ["Zn", 2.89, 0.01, -2.89], ["Zn", 2.89, 2.89, -0.01], ["Zn", 0.01, 2.89, -2.89], ["Zn", -0.05, -2.93, -2.9], ["Zn", 2.9, -2.93, 0.05], ["Zn", 2.9, -0.05, 2.93], ["Zn", -2.93, -0.05, -2.9], ["Zn", -0.05, 2.9, 2.93], ["Zn", -2.93, 2.9, 0.05], ["Zn", 0.03, -2.92, 2.93], ["Zn", -2.93, 0.03, 2.93], ["Zn", -2.93, -2.92, -0.03]], "0": [["Se", 1.41, 1.4, 1.97], ["Se", 1.41, -1.97, -1.4], ["Se", -1.97, 1.41, -1.41], ["Se", -1.63, -1.64, 1.63], ["Zn", -0.27, 2.66, -2.67], ["Zn", 2.67, 2.66, 0.28], ["Zn", 2.67, -0.28, -2.67], ["Zn", -0.25, 2.7, 3.18], ["Zn", -3.18, 2.7, 0.26], ["Zn", -0.25, -3.19, -2.7], ["Zn", -3.18, -0.26, -2.71], ["Zn", 2.71, -0.26, 3.18], ["Zn", 2.71, -3.19, 0.26], ["Se", 1.22, 3.98, -1.22], ["Zn", -3.06, -0.21, 3.06], ["Se", 1.22, 1.21, -3.98]]}}}, "notes": {"on all the methods": ["Charges from +2 to 0 were calculated, in a supercell of 64 atoms whose images lie 11.4 Å apart. There, at one mean-value k-point, away from Γ, VASP relaxed 44 defect structures with PBEsol, and then, with r²SCAN, the best at each charge that the defect held. A relaxation stops, often at its first step in the second functional, once it is predicted to gain under 4 meV more in the first or 8 meV in the second (16 after its first step), and that gain is counted. One that runs out of steps may have up to 50 meV left. The size correction (after Kumagai and Oba) uses a static permittivity of 9.2. Of the structures in PBEsol, 20 began from random distortions on the reported site, at charges of +2, +1 and 0. Where PBEsol left other forms near the best there, the lowest few were relaxed in r²SCAN too. Last, three in PBEsol began from the best structure of a nearby charge. That stage found no clearly lower state that is counted. Since the first supercell's size can decide between close structures, two more of them, at a charge of 0, were relaxed in r²SCAN in a larger one too. No clearly lower state came of that. Each of two sites of Zn had its own search through the charges. The numbers here are for the site Zn1, on which the defect costs least in r²SCAN, to within 0.05 eV, at a charge of 0.", "No run was made at a negative charge, since the search stops where PBEsol shows no level of the defect's own for more electrons, so such a state isn't ruled out.", "The levels on the other site are only for information, and are from r²SCAN's energies in the first supercell, counted from HSE06's valence-band top. On Zn2 it costs 0.08 eV more in mid-gap, and has (+2/+1) at 1.17 eV; (+1/0) at 1.50 eV.", "Only the nearest neighbours are listed, so longer bonds may be left out.", "An element's sites are numbered in the order in which the structure lists them.", "Every value leaves out spin–orbit coupling, which in r²SCAN narrows the host's gap by 0.12 eV (6%).", "The host was relaxed with its symmetry kept. On a coarser k-mesh that both codes took, VASP's gap with the supercell's PAW files differs from our DFT code's in HSE06 by −0.019 eV (−0.7%), and in DD-RSH-CAM by −0.023 eV (−0.7%).", "DD-RSH-CAM's share of exact exchange comes from the electronic permittivity in r²SCAN, and wasn't made self-consistent. Fitted to the screening in the random-phase approximation on r²SCAN's bands, its inverse range is 1.22 Å⁻¹.", "The search can still miss a lower structure. In 91 settled defects of a random sample, twelve further random starting structures at each charge that they held lowered the least energy at some Fermi level by over 0.1 eV in 11, in r²SCAN's first supercell. The median of those falls was 0.4 eV (17% of the gap), and the largest 1.9 eV. Counting unstable charges too, 27 of 424 states fell by over 0.1 eV. This record's values include no such further random structures.", "To scale any error here, 0.1 eV is 4% of this crystal's gap in HSE06. The tests and other runs of ours that the methods' notes cite mostly used earlier builds of the programs."], "on r²SCAN": ["Aligned by the mean electrostatic potential, HSE06's valence-band top lies 0.34 eV below r²SCAN's, and its conduction-band bottom 0.20 eV above r²SCAN's, whose gap is 1.95 eV with the supercell's settings. Unless it is said below, a deep level stays put while those edges move, so its depth changes by that edge's shift.", "With r²SCAN, VASP also relaxed the states that are stable or nearly so in a larger supercell, of 128 atoms whose images lie 16.1 Å apart, and corrected them likewise. That changed their energies by +0.07 eV at +2, +0.02 eV at +1 and +0.07 eV at 0. The results include those changes, while the structures and the relaxation that follows a capture are the first cell's. Any other charge takes the change of the nearest one that was repeated. Counting from the valence-band top, the first cell alone gave (+2/+1) at 1.15 eV; (+1/0) at 1.47 eV.", "At a charge of +2, it has 4 Se at 2.55 Å, where Zn had 4 Se at 2.47 Å. At a charge of +1, with one unpaired electron and 87% of the atoms' spin on one Sn and four Se, it has 4 Se at 2.71 Å, where Zn had 4 Se at 2.47 Å. At a charge of 0, it has 4 Se at 2.80 to 2.83 Å, where Zn had 4 Se at 2.47 Å, and lies 0.4 Å off the site.", "These energies put the crystal 8 meV per atom above its competing phases of other formulas, which is within the functional's error, so it is taken as level with them, which narrows the chemical potentials' range or fixes them.", "At a charge of +2 the defect can capture an electron from the conduction-band bottom, which frees 1.40 eV. The atoms then move, by 3.2 amu^½ Å in mass-weighted distance, and give 0.57 eV to phonons, so the emission peaks at 0.83 eV. Of that relaxation, 0.07 eV is the correction for the cell's size, mostly for the ions' polarisation beyond it. The motion and its forces are only those within the cell. By the forces that set off that motion, the phonons' mean energy is 23 meV, and so the Huang–Rhys factor is 25. That makes the band 0.27 eV wide at half its height in the cold, and 0.42 eV at 300 K. The two states' parabolas cross 0.30 eV up, which is the classical barrier to capture without light. Any error in HSE06's gap passes into these energies. Stiff modes rule the phonons' mean energy, so the Huang–Rhys factor is a lower bound. In our tests of an earlier version of this method in GaN, emission peaks were 0.15 to 0.9 eV too low, or 4 to 26% of its gap.", "With the Fermi level less than 0.59 eV above the valence-band top its energy is below zero, so it would form until it had pushed the Fermi level back.", "HSE06 often makes so wide a gap too narrow, by a few tenths of an eV or, in the widest, by over 2 eV, so levels may lie further from one edge or both than is given, and one just inside the true gap may be missed. The edges' error also passes into the formation energies of charged states, and of those with a shallow or localised carrier.", "The chemical potentials rest on energies at 0 K in r²SCAN, by our DFT code, of the elements, the host and any competing phases, each relaxed within its symmetry and searched for lower magnetic states in small cells. Those phases were picked from lists of known and predicted crystals by earlier calculations and learned potentials' estimates, so one may have been missed. Unmeasured cells that seem to be only the host with a little of the guest weren't counted.", "The formation energy depends only on the difference between the two chemical potentials, and other pairs may give the same."], "on HSE06": ["Our DFT code then relaxed the perfect cell and three of the defect's structures in HSE06, on the same lattice. The perfect cell's atoms hardly moved. The valence-band top and the gap of 2.50 eV are HSE06's by our DFT code for the crystal's own cell, whose atoms were relaxed likewise, but on a k-mesh and with its symmetry kept. That hardly changed the gap.", "At each structure's end our DFT code searched for a lower electronic state, with the net spin free. The atoms were held in that search, so it can miss a state that is lower only once they have moved. For the states that count it found none more than 0.03 eV lower.", "With r²SCAN, VASP also relaxed the states that are stable or nearly so in a larger supercell, of 128 atoms whose images lie 16.1 Å apart, and corrected them likewise. That changed their energies by +0.07 eV at +2, +0.02 eV at +1 and +0.07 eV at 0. HSE06 wasn't run in that cell, and its energies at those charges are given the same changes. Any other charge takes the change of the nearest one that was repeated.", "As the Fermi level rises through the gap, the defect's charge goes from +2 to +1, then 0. (+2/+1) lies 1.21 eV above the valence-band top and 1.29 eV below the conduction-band bottom. (+1/0) lies 1.56 eV above the valence-band top and 0.94 eV below the conduction-band bottom. No negative state was found to be stable in the gap.", "Counting from the valence-band top, the study from r²SCAN's energies, in the same gap, has (+2/+1) at 1.10 eV; (+1/0) at 1.52 eV.", "At a charge of +2, it has 4 Se at 2.56 Å, where Zn had 4 Se at 2.47 Å. At a charge of +1, with one unpaired electron and 80% of the atoms' spin on one Sn and four Se, it has 4 Se at 2.69 Å, where Zn had 4 Se at 2.47 Å. At a charge of 0, it has 4 Se at 2.80 Å, where Zn had 4 Se at 2.47 Å, and lies 0.4 Å off the site.", "The defect's own relaxation in HSE06 gained 0.01 eV at +2, 0.01 eV at +1 and 0.00 eV at 0.", "At a charge of +2 the defect can capture an electron from the conduction-band bottom, which frees 1.29 eV. The atoms then move, by 2.8 amu^½ Å in mass-weighted distance, and give 0.49 eV to phonons, so the emission peaks at 0.80 eV. Of that relaxation, 0.09 eV is the correction for the cell's size, mostly for the ions' polarisation beyond it. The motion and its forces are only those within the cell. By the forces that set off that motion, the phonons' mean energy is 23 meV, and so the Huang–Rhys factor is 21. That makes the band 0.25 eV wide at half its height in the cold, and 0.39 eV at 300 K. The two states' parabolas cross 0.32 eV up, which is the classical barrier to capture without light. Any error in HSE06's gap passes into these energies. Stiff modes rule the phonons' mean energy, so the Huang–Rhys factor is a lower bound. This hybrid's light, as it's calculated here, wasn't checked against measurement.", "HSE06 often makes so wide a gap too narrow, by a few tenths of an eV or, in the widest, by over 2 eV, so levels may lie further from one edge or both than is given, and one just inside the true gap may be missed."], "on DD-RSH-CAM": ["Our DFT code then relaxed the perfect cell and three of the defect's structures in DD-RSH-CAM, on the same lattice. The perfect cell's atoms moved by up to 0.01 Å, which gained 0.02 eV, and the defect's structures were given the same moves beforehand. The valence-band top and the gap of 3.20 eV are DD-RSH-CAM's by our DFT code for the crystal's own cell, whose atoms were relaxed likewise, but on a k-mesh and with its symmetry kept. That hardly changed the gap. DD-RSH-CAM's share of exact exchange falls from 100% at short range to 16% at long range, which is the inverse of the crystal's electronic permittivity, and is half way between at 0.4 Å.", "At each structure's end our DFT code searched for a lower electronic state, with the net spin free. The atoms were held in that search, so it can miss a state that is lower only once they have moved. For the states that count it found none more than 0.03 eV lower.", "With r²SCAN, VASP also relaxed the states that are stable or nearly so in a larger supercell, of 128 atoms whose images lie 16.1 Å apart, and corrected them likewise. That changed their energies by +0.07 eV at +2, +0.02 eV at +1 and +0.07 eV at 0. DD-RSH-CAM wasn't run in that cell, and its energies at those charges are given the same changes. Any other charge takes the change of the nearest one that was repeated.", "As the Fermi level rises through the gap, the defect's charge goes from +2 to +1, then 0. (+2/+1) lies 1.64 eV above the valence-band top and 1.56 eV below the conduction-band bottom. (+1/0) lies 1.95 eV above the valence-band top and 1.25 eV below the conduction-band bottom. No negative state was found to be stable in the gap.", "Counting from the valence-band top, the study from r²SCAN's energies, in HSE06's gap of 2.5 eV, has (+2/+1) at 1.10 eV; (+1/0) at 1.52 eV. That puts (+2/+1) 1.40 eV and (+1/0) 0.98 eV below HSE06's conduction-band bottom.", "At a charge of +2, it has 4 Se at 2.55 Å, where Zn had 4 Se at 2.47 Å. At a charge of +1, with one unpaired electron and 81% of the atoms' spin on one Sn and four Se, it has 4 Se at 2.68 Å, where Zn had 4 Se at 2.47 Å. At a charge of 0, it has 4 Se at 2.78 Å, where Zn had 4 Se at 2.47 Å, and lies 0.4 Å off the site.", "The defect's own relaxation in DD-RSH-CAM gained 0.01 eV at +2, 0.02 eV at +1 and 0.01 eV at 0.", "At a charge of +1 the defect can capture a hole from the valence-band top, which frees 1.64 eV. The atoms then move, by 2.8 amu^½ Å in mass-weighted distance, and give 0.53 eV to phonons, so the emission peaks at 1.11 eV. Of that relaxation, 0.08 eV is the correction for the cell's size, mostly for the ions' polarisation beyond it. The motion and its forces are only those within the cell. By the forces that set off that motion, the phonons' mean energy is 22 meV, and so the Huang–Rhys factor is 24. That makes the band 0.25 eV wide at half its height in the cold, and 0.40 eV at 300 K. The two states' parabolas cross 0.59 eV up, which is the classical barrier to capture without light. Any error in DD-RSH-CAM's gap passes into these energies. Stiff modes rule the phonons' mean energy, so the Huang–Rhys factor is a lower bound. This hybrid's light, as it's calculated here, wasn't checked against measurement."]}, "run_times": ["HSE06 single point, with a search for lower states, in our DFT code, 2 runs (64 atoms): 235 to 320 s each on 8 vCPUs (AMD EPYC, Intel Xeon).", "HSE06 relaxation, with a search for lower states, in our DFT code, 4 runs (64 atoms): 91 to 723 s each on 8 vCPUs (AMD EPYC, Intel Xeon).", "HSE06 band edges of the host in our DFT code (16 atoms): 20 s on 16 vCPUs (AMD EPYC).", "HSE06 relaxation of the host's own cell in our DFT code (16 atoms): 105 s on 8 vCPUs (Intel Xeon).", "HSE06 band edges of the host in our DFT code (16 atoms): 64 s on 8 vCPUs (AMD EPYC).", "DD-RSH-CAM single point, with a search for lower states, in our DFT code, 2 runs (64 atoms): 151 to 280 s each on 8 vCPUs (AMD EPYC).", "DD-RSH-CAM relaxation, with a search for lower states, in our DFT code, 4 runs (64 atoms): 210 to 1,751 s each on 8 vCPUs (AMD EPYC, Intel Xeon).", "DD-RSH-CAM band edges of the host in our DFT code (16 atoms): 48 s on 16 vCPUs (AMD EPYC).", "DD-RSH-CAM relaxation of the host's own cell in our DFT code (16 atoms): 224 s on 8 vCPUs (Intel Xeon).", "DD-RSH-CAM band edges of the host in our DFT code (16 atoms): 260 s on 8 vCPUs (Intel Xeon).", "HSE06 single point of a reference in our DFT code, 2 runs (2 atoms): 12 to 15 s each on 8 vCPUs (AMD EPYC).", "r²SCAN single point, with a search for lower states, in our DFT code, 4 runs (64 atoms): 57 to 246 s each on 8 vCPUs (AMD EPYC, Intel Xeon).", "r²SCAN single point of a reference in our DFT code, 2 runs (2 atoms): 4 s each on 8 vCPUs (AMD EPYC).", "G₀W₀ of the host in our DFT code (16 atoms): 23 s on 16 vCPUs (AMD EPYC).", "G₀W₀ of a doped supercell in our DFT code, 2 runs (64 atoms): 133 to 135 s each on 16 vCPUs (AMD EPYC)."]}